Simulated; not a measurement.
{"formula": "ErCoGe", "space_group": "Pnma", "property": "relaxed structure and formation energy", "method": {"name": "r²SCAN", "program": "our DFT code", "known_error": "On magnetic metals in our tests, it missed measured formation enthalpies by 0.08 eV per atom and volumes by 2% on average. Its competing phases and elements may have used one too. Put on one zero, their energies agreed within 0.13 meV per atom in nine of ten, but about one magnetic run in fifty ended in another state."}, "notes": ["A learned potential took the relaxation's first steps, and DFT finished it. No distortion of lower symmetry was looked for, except any that an order of spins or orbitals brings, so the crystal may be unstable against one.", "The hull is built from a list of measured and predicted phases of these elements, in the same method. Most of those were relaxed by a learned potential and then loosely by DFT, which in a few left the potential's cell as it was.", "The states at the Fermi level are averaged over about 0.1 eV.", "The formation energy is relative to hcp Er (taken without spin, though weak 5d moments would lower it by about 20 meV per atom), ferromagnetic fcc Co (lower in r²SCAN than its usual form) and diamond Ge.", "Er is calculated as trivalent, with its 4f electrons held in the core, so their moment and levels are left out. Its PAW file is pslibrary's, regenerated with an added f projector that was set by agreement with VASP.", "Holding 4f in the core leaves false steps in formation energy from one lanthanide to the next. The energy above the hull mostly cancels these steps. r²SCAN puts the magnetic metals Cr, Fe and Co too low in energy beside many of their compounds, so one that has been made can seem unstable, most of all where that element is among its competing phases. In our tests, the formation energies of CoSb, Co₂P, Zr₂Co, HfCo₂, FeGe, FeSi and Cr₃Si lay about 0.1 to 0.2 eV per atom above measured ones, but those of Pt's alloys with Cr or Fe (CrPt₃, FePt, FePt₃ and Fe₃Pt) lay about as far below. A frozen 4f shell overstates the lanthanides' contraction. In our r²SCAN tests against measured cells, insulators' volumes were typically 2% too large with Pr or Nd and 1 to 2% too small with Dy to Tm, against 0.5% too large with Y, La or Lu.", "r²SCAN can give a metal moments that are too large, or that the real one lacks, and can choose the wrong order."], "caution": "Some of these results are doubtful; see the notes after them.", "structure": {"cell": {"a": 6.873, "b": 4.207, "c": 7.137}, "sites": [["Er", "4c", 0.0137, 0.25, 0.2021], ["Co", "4c", 0.345, 0.25, 0.9372], ["Ge", "4c", 0.2055, 0.25, 0.6025]], "relaxed_in": "r²SCAN", "before_relaxation": {"source": "a calculated one from the Materials Project", "space_group": "Pnma", "cell": {"a": 6.813, "b": 4.193, "c": 7.047}, "sites": [["Er", "4c", 0.0131, 0.25, 0.1978], ["Co", "4c", 0.3467, 0.25, 0.9357], ["Ge", "4c", 0.2032, 0.25, 0.6026]]}}, "values": {"formation_energy_eV_per_atom": -0.667, "energy_above_hull_meV_per_atom": 0, "band_gap_eV": 0.0, "states_at_fermi_level_per_eV_per_atom": 0.39, "unenhanced_sommerfeld_coefficient_mJ_per_K2_per_mol_of_atoms": 0.92, "density_g_per_cm3": 9.62, "volume_Å3_per_atom": 17.2, "magnetic_order_without_4f_moments": "antiferromagnetic", "kind_of_order_is_decided_in_this_method": true, "net_moment_without_4f_moments_μB_per_formula_unit": 0.0, "dimensions_of_bonding": 3, "is_polar": false, "nearest_neighbours_Å": {"Co–Ge": 2.44, "Er–Co": 2.82}, "neighbours": {"Er": "6 Co (4 at 2.82 to 2.96 and 2 at 3.39 Å), 6 Ge (4 at 2.94, 1 at 3.04 and 1 at 3.15 Å) and 4 Er (2 at 3.50 and 2 at 3.58 Å)", "Co": "4 Ge (2 at 2.44, 1 at 2.49 and 1 at 2.57 Å), 6 Er (4 at 2.82 to 2.96 and 2 at 3.39 Å) and 2 Co at 3.13 Å", "Ge": "4 Co (2 at 2.44, 1 at 2.49 and 1 at 2.57 Å) and 6 Er (4 at 2.94, 1 at 3.04 and 1 at 3.15 Å)"}, "shortest_distances_of_other_pairs_Å": {"Ge–Ge": 3.81}, "lowest_mixture_of_other_formulas": [{"formula": "Er3Co2Ge3", "space_group": "Cmcm", "share_of_atoms": 0.889, "formation_energy_eV_per_atom": -0.749, "structure_is_by_analogy": true}, {"formula": "Co", "share_of_atoms": 0.111}], "energy_above_that_mixture_meV_per_atom": -1}, "notes_on_the_results": {"notes": ["Another structure of this formula, one built by analogy with a form of CeCoGe, in space group P4/nmm, lies 2 meV per atom below the crystal, which counts as a tie, and its volume is about 5% larger.", "The relaxed crystal is itself among the listed phases, one from the Materials Project, and the Materials Project or the COD lists a sample in its space group.", "In its magnetic order, a distortion strains the crystal by up to 0.4% and shifts atoms by up to 0.01 Å, which is averaged out in the structure that is given."]}, "run_times": {"relaxation_and_ground_state": ["The learned potential PET-OMat, first guess at the structure, which DFT may not use (12 atoms): 9 s on 4 vCPUs (AMD EPYC).", "Our DFT code, r²SCAN single point, 16 runs: from 10 s (12 atoms, 224 k-points, light settings) to 2.3 min (24 atoms, 120 k-points, spin-polarised, light settings) on 4 vCPUs, summing to 15 min.", "Our DFT code, r²SCAN single point, 5 runs (spin-polarised): from 9 s (12 atoms, 240 k-points, light settings) to 52 s (24 atoms, 6×6×6 k-mesh) on 16 vCPUs (AMD EPYC), summing to 2.0 min.", "Our DFT code, r²SCAN single point, 5 runs (24 atoms, spin-polarised): from 4 s to 4 s (both of those: 120 k-points, light settings) on one H100 GPU, summing to 20 s.", "Our DFT code, r²SCAN relaxation, 4 runs (spin-polarised): from 4 s (12 atoms, 180 k-points, 5 steps) to 5 s (24 atoms, 96 k-points, 5 steps) on one H100 GPU, summing to 20 s.", "Our DFT code, r²SCAN relaxation (24 atoms, 96 k-points, spin-polarised, 6 steps): 33 s on 16 vCPUs (AMD EPYC).", "Our DFT code, r²SCAN relaxation (12 atoms, 180 k-points, spin-polarised, 5 steps): 44 s on 4 vCPUs (AMD EPYC 9R45).", "Our DFT code, r²SCAN single point, with its SCF unconverged (12 atoms, 224 k-points, spin-polarised, light settings): 18 min on 4 vCPUs (Intel Xeon Platinum 8488C).", "Our DFT code, r²SCAN single point (12 atoms, 224 k-points, spin-polarised, light settings): 1.9 min on 16 vCPUs (AMD EPYC).", "Our DFT code, r²SCAN single point with band energies (24 atoms, 216 k-points, bands at 171 k-points, spin-polarised): 81 s on 16 vCPUs (AMD EPYC).", "Together these used 3.8 vCPU-hours and 41 s of an H100."]}}